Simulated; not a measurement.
{"formula": "Rb2PtI5", "space_group": "Cmmm", "property": "relaxed structure and formation energy", "method": {"name": "r²SCAN+rVV10", "program": "our DFT code"}, "notes": ["A learned potential took the relaxation's first steps, and DFT finished it. No distortion of lower symmetry was looked for, except any that an order of spins or orbitals brings, so the crystal may be unstable against one.", "The values with spin–orbit coupling rest on a further run, with no atom moved. All the others leave it out. In our tests on six compounds, our DFT code and VASP differed by 0.01 eV per atom on average in the coupling's effect on the formation energy.", "The hull is built from a list of measured and predicted phases of these elements, in the same method. Most of those were relaxed by a learned potential and then loosely by DFT, which in a few left the potential's cell as it was.", "In our tests the cohesive energies of 22 transition metals missed by 0.4 eV per atom on average, and a compound carries its elements' errors in proportion.", "The states at the Fermi level are averaged over about 0.1 eV.", "A label such as I1 counts that element's sites, in the structure's order.", "The formation energy is relative to bcc Rb, fcc Pt and solid I₂."], "caution": "Some of these results are doubtful; see the notes after them.", "values": {"formation_energy_eV_per_atom": -0.943, "energy_above_hull_meV_per_atom": 37, "cohesive_energy_eV_per_atom": 2.82, "band_gap_eV": 0.0, "states_at_fermi_level_per_eV_per_atom": 0.08, "unenhanced_sommerfeld_coefficient_mJ_per_K2_per_mol_of_atoms": 0.19, "density_g_per_cm3": 4.95, "volume_Å3_per_atom": 41.96, "magnetic_order": "none", "formation_energy_with_spin_orbit_eV_per_atom": -0.921, "band_gap_with_spin_orbit_eV": 0.0, "states_at_fermi_level_with_spin_orbit_per_eV_per_atom": 0.09, "dimensions_of_bonding": 3, "is_polar": false, "nearest_neighbours_Å": {"Pt–I": 2.67, "Rb–I": 3.78}, "neighbours": {"Rb": "10 I (4 at 3.78, 2 at 3.88 and 4 at 4.11 Å)", "Pt": "6 I (2 at 2.67, 2 at 2.68 and 2 at 2.84 Å) [PtI₆ octahedron]", "I1": "2 Pt at 2.84 Å (180° apart) and 4 Rb at 3.88 Å", "I2": "1 Pt at 2.68 Å and 4 Rb at 4.11 Å", "I3": "1 Pt at 2.67 Å and 4 Rb at 3.78 Å"}, "lowest_mixture_of_other_formulas": [{"formula": "Rb2PtI6", "space_group": "Fm-3m", "share_of_atoms": 0.844, "formation_energy_eV_per_atom": -0.908, "structure_is_from": "the Materials Project"}, {"formula": "RbI", "space_group": "Fm-3m", "share_of_atoms": 0.125, "formation_energy_eV_per_atom": -1.71, "structure_is_from": "the Materials Project"}, {"formula": "Pt", "share_of_atoms": 0.031}], "energy_above_that_mixture_meV_per_atom": 37}, "structure": {"cell": {"a": 9.95, "b": 11.897, "c": 5.671}, "sites": [["Rb", "4e", 0.25, 0.25, 0], ["Pt", "2c", 0.5, 0, 0.5], ["I", "2b", 0.5, 0, 0], ["I", "4h", 0.2303, 0, 0.5], ["I", "4j", 0, 0.2757, 0.5]], "relaxed_in": "r²SCAN+rVV10", "before_relaxation": {"source": "a calculated one from the Alexandria database", "space_group": "Cmmm", "cell": {"a": 11.28, "b": 11.36, "c": 5.75}, "sites": [["Rb", "4e", 0.25, 0.25, 0], ["Pt", "2c", 0.5, 0, 0.5], ["I", "2b", 0.5, 0, 0], ["I", "4h", 0.2612, 0, 0.5], ["I", "4j", 0, 0.2629, 0.5]]}}, "notes_on_the_results": {"notes": ["Through its 6 I, Pt shares corners with 2 Pt (Pt–I–Pt 180°). That count leaves out Rb.", "Another structure of this formula, one from the Materials Project in space group Cmcm, lies 3 meV per atom above the crystal, which counts as a tie, and its volume is about 2% smaller.", "No lower state came from starting with parallel or opposed spins.", "In our runs, under 1% of the halogen-rich crystals that began from a measured structure were metals without moments. So the real crystal may distort, split its valences or take moments, and have a gap, though HSE06 seldom opened one in such a metal's own structure."], "on_the_method": {"known_error": "On compounds with a large volume per atom in our tests, it missed measured formation enthalpies by 0.06 eV per atom and volumes by 1.7% on average. Its competing phases and elements may have used any of our builds. Put on one zero, their energies agreed within 0.13 meV per atom in nine of ten, but about one magnetic run in fifty ended in another state."}}, "run_times": {"relaxation_and_ground_state": ["The learned potential PET-MAD, first guess at the structure, which DFT may not use (8 atoms): 10 s on 4 vCPUs (AMD EPYC).", "Our DFT code, r²SCAN+rVV10 single point, 6 runs (8 atoms): from 5 s (54 k-points, light settings) to 7 s (54 k-points, spin-polarised, light settings) on 4 vCPUs (AMD EPYC), summing to 36 s.", "Our DFT code, r²SCAN+rVV10 single point, 4 runs (16 atoms, spin-polarised, light settings): from 7 s (36 k-points) to 13 s (32 k-points) on 16 vCPUs, summing to 40 s.", "Our DFT code, r²SCAN+rVV10 relaxation, 3 runs (8 atoms): from 5 s (120 k-points, 2 steps) to 32 s (120 k-points, 12 steps) on 16 vCPUs, summing to 54 s.", "Our DFT code, r²SCAN+rVV10 single point with band energies (8 atoms, 128 k-points, bands at 134 k-points): 14 s on 16 vCPUs (Intel Xeon).", "Our DFT code, r²SCAN+rVV10 single point with density of states (8 atoms, 54 k-points, 432-point k-mesh for the density of states): 5 s on 16 vCPUs (AMD EPYC).", "Our DFT code, r²SCAN+rVV10+SOC single point with density of states (8 atoms, 54 k-points, 432-point k-mesh for the density of states): 50 s on 16 vCPUs (Intel Xeon).", "Together these used 47 vCPU-minutes."]}}